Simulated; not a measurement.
{"formula": "Ni(IO3)2·2H2O", "space_group": "Pbca", "property": "relaxed structure and formation energy", "method": {"name": "r²SCAN+rVV10", "program": "dft", "known_error": "On layered crystals in our tests, it missed measured formation enthalpies by 0.08 eV per atom and volumes by 1.9% on average. Its competing phases and elements may have used any of our builds. Put on one zero, their energies agreed within 0.13 meV per atom in nine of ten, but about one magnetic run in fifty ended in another state."}, "notes": ["A learned potential took the relaxation's first steps, and DFT finished it. No distortion of lower symmetry was looked for, except any that an order of spins or orbitals brings, so the crystal may be unstable against one.", "The values with spin–orbit coupling rest on a further run, with no atom moved and the spins started along c. All the others leave it out.", "The hull is built from a list of measured and predicted phases of these elements, in the same method. Most of those were relaxed by a learned potential and then loosely by DFT, which in a few left the potential's cell as it was.", "In our tests the cohesive energies of 22 transition metals missed by 0.4 eV per atom on average, and a compound carries its elements' errors in proportion.", "The formation energy leaves out zero-point energy, which matters with so much hydrogen.", "A label such as H1 counts that element's sites, in the structure's order.", "Our list of phases has no other structure of this formula, so none was compared.", "Without a U, the gap in r²SCAN+rVV10 of a compound with moments on an open d shell can be several times too narrow.", "r²SCAN+rVV10 can choose the wrong magnetic order, or give one to a crystal that really has none."], "structure": {"cell": {"a": 6.508, "b": 9.049, "c": 11.988}, "sites": [["Ni", "4a", 0, 0, 0], ["H", "8c", 0.2491, 0.1053, 0.145], ["H", "8c", 0.2257, 0.0669, 0.6474], ["I", "8c", 0.2149, 0.7252, 0.8649], ["O", "8c", 0.0527, 0.2104, 0.9492], ["O", "8c", 0.1725, 0.2222, 0.7266], ["O", "8c", 0.1758, 0.5761, 0.3719], ["O", "8c", 0.2587, 0.0182, 0.0971]], "relaxed_in": "r²SCAN+rVV10", "before_relaxation": {"source": "a calculated one from the Materials Project", "space_group": "Pbca", "cell": {"a": 6.915, "b": 9.141, "c": 12.323}, "sites": [["Ni", "4a", 0, 0, 0], ["H", "8c", 0.2318, 0.1045, 0.148], ["H", "8c", 0.2362, 0.0679, 0.6474], ["I", "8c", 0.2214, 0.7241, 0.8633], ["O", "8c", 0.0589, 0.2086, 0.9461], ["O", "8c", 0.1751, 0.2234, 0.7265], ["O", "8c", 0.1786, 0.5786, 0.376], ["O", "8c", 0.2409, 0.0182, 0.0999]]}}, "values": {"formation_energy_eV_per_atom": -0.78, "energy_above_hull_meV_per_atom": 0, "cohesive_energy_eV_per_atom": 3.44, "band_gap_eV": 2.32, "gap_is_direct": true, "least_direct_gap_eV": 2.32, "density_g_per_cm3": 4.18, "volume_Å3_per_atom": 11.77, "magnetic_order": "antiferromagnetic", "kind_of_order_is_decided_in_this_method": true, "net_moment_μB_per_formula_unit": 0.0, "formation_energy_with_spin_orbit_eV_per_atom": -0.772, "band_gap_with_spin_orbit_eV": 2.24, "dimensions_of_bonding": 2, "is_polar": false, "nearest_neighbours_Å": {"H–O": 0.98, "I–O": 1.81, "Ni–O": 2.03}, "neighbours": {"Ni": "6 O (4 at 2.03 and 2 at 2.05 Å) [NiO₆ octahedron]", "H1": "1 O at 0.98 Å, facing 1 O at 1.91 Å (O–H···O 168°)", "H2": "1 O at 0.98 Å, facing 1 O at 1.73 Å (O–H···O 173°)", "I": "3 O (1 at 1.81 and 2 at 1.82 Å) [IO₃ trigonal pyramid]", "O1 and O3": "1 I at 1.82 Å and 1 Ni at 2.03 Å (I–O–Ni 112 to 117°)", "O2": "1 H at 1.73 Å (bonded to another atom) and 1 I at 1.81 Å", "O4": "2 H at 0.98 Å (106° apart) and 1 Ni at 2.05 Å"}, "lowest_mixture_of_other_formulas": [{"formula": "Ni(IO3)2·4H2O", "space_group": "P2_1/c", "share_of_atoms": 0.7, "formation_energy_eV_per_atom": -0.864, "structure_is_from": "the Materials Project"}, {"formula": "Ni(IO3)2", "space_group": "P2_1", "share_of_atoms": 0.3, "formation_energy_eV_per_atom": -0.583, "structure_is_from": "the Materials Project"}], "energy_above_that_mixture_meV_per_atom": -1}, "measured": ["Measured: density 4.01 g/cm³ (β, 298 K, pycnometry in toluene).", "Measured: formation enthalpy -263.9 kcal/mol for Ni(IO3)2(H2O)2 (β, 298 K).", "Measured: volume 12.26 Å³/atom (diffraction).", "Measured: volume 12.27 Å³/atom (diffraction)."], "notes_on_the_results": {"notes": ["Through its 6 O, Ni shares corners with 4 I. Through its 3 O, I shares corners with 2 Ni.", "The strongest bonds, judged by their lengths, form layers, and the shortest contact between those is H–O at 1.73 Å. Between atoms other than H it is O–O at 2.71 Å.", "The formation energy is relative to ferromagnetic fcc Ni, H₂ molecules, solid I₂ and O₂ molecules.", "The relaxed crystal is itself among the listed phases, one from the Materials Project, and the Materials Project or the COD lists a sample in its space group.", "The band gap is direct, at Γ."]}, "run_times": {"relaxation_and_ground_state": ["The learned potential PET-OMat, first guess at the structure, which DFT may not use (60 atoms): 10 s on 4 vCPUs (Intel Xeon).", "r²SCAN+rVV10 single point, 15 runs: from 8 s (60 atoms, 12 k-points, light settings) to 36 s (120 atoms, 9 k-points, spin-polarised, light settings) on 16 vCPUs, summing to 5.0 min.", "r²SCAN+rVV10 relaxation, 3 runs (60 atoms, spin-polarised): from 33 s to 2.0 min (both of those: 60 k-points, 2 steps) on 16 vCPUs, summing to 3.5 min.", "r²SCAN+rVV10 single point with band energies, 4 runs (60 atoms, spin-polarised): from 22 s (12 k-points, bands at 16 k-points) to 3.0 min (60 k-points, bands at 50 k-points) on 16 vCPUs, summing to 5.0 min.", "r²SCAN+rVV10+SOC single point with band energies (60 atoms, 12 k-points, bands at 16 k-points): 92 s on 16 vCPUs (Intel Xeon).", "Together these used 4.0 vCPU-hours."]}}